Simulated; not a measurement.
{"formula": "Sc5NiIn4", "space_group": "P4/mmm", "property": "Bader charges", "method": {"name": "r²SCAN, with Bader's analysis of the density", "program": "our DFT code", "known_error": "In our tests on over 100 crystals, our DFT code's and VASP's mean charges of an element differed by 0.01 e in the median, and by about 0.3 e at most, in perchlorates, where our DFT code's match a calculation with all the electrons."}, "notes": ["Sites are numbered by element in the order of the structure's list, and are given only where an element's atoms differ by 0.05 e or more.", "A Bader charge is not an oxidation state: in a salt it's usually smaller, and in an alloy it also counts how the atoms share the space.", "Our own script averages the atoms' charges, and gives any maximum of the density on a bond between two like atoms of a non-metal or metalloid to those atoms.", "Electrons between the atoms, as in an electride, count as an atom's unless the density has a maximum there.", "The remaining notes are on the crystal's structure and ground state.", "r²SCAN can give a metal moments that are too large, or that the real one lacks, and can choose the wrong order."], "caution": "The crystal's structure or ground state is in some doubt; see the notes after the results.", "structure": {"cell": {"a": 3.199, "c": 20.492}, "sites": [["Sc", "1a", 0, 0, 0], ["Sc", "2g", 0, 0, 0.2129], ["Sc", "2g", 0, 0, 0.4258], ["Ni", "1d", 0.5, 0.5, 0.5], ["In", "2h", 0.5, 0.5, 0.1063], ["In", "2h", 0.5, 0.5, 0.318]], "relaxed_in": "r²SCAN", "starting_structure": "a calculated one from the Alexandria database"}, "values": {"mean_charges_e": {"Sc": 1.32, "Ni": -1.72, "In": -1.23}, "charges_of_unlike_sites_e": {"Sc1": 1.25, "Sc2": 1.25, "Sc3": 1.43}, "mean_basin_volumes_Å3": {"Sc": 13.1, "Ni": 22.1, "In": 30.5}}, "ground_state": {"method": "r²SCAN", "program": "our DFT code", "energy_above_hull_meV_per_atom": 28, "magnetic_order": "ferrimagnetic", "kind_of_order_is_decided_in_this_method": false}, "notes_on_the_results": {"notes": ["The remaining notes are on the crystal's structure and ground state.", "The magnetic order is undecided, since the lowest states are too close to rank with confidence."]}, "run_times": {"this_property": ["Our DFT code, r²SCAN single point with Bader charges (10 atoms, 484 k-points, spin-polarised): 25 s on 16 vCPUs (AMD EPYC)."]}}